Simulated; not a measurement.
{"formula": "VMoO5", "space_group": "Cm", "property": "magnetic ordering temperature, exchange couplings and magnons", "method": {"name": "r²SCAN linear response, with a classical Monte Carlo", "program": "The DFT code and UppASD 6.0.2"}, "notes": ["The spins are turned slightly, with all the electrons free to relax, and the energy is mapped on E = −Σ J e·e over pairs of unit vectors, so a positive J favours parallel spins.", "The response leaves out the U with which the crystal was relaxed.", "The Curie–Weiss temperature is much rougher than an ordering temperature, and can have the wrong sign where couplings compete.", "A coupling's neighbours are the number of such pairs that an atom of its first site has, on average.", "With the same couplings, quantum spins S would have mean-field and Curie–Weiss temperatures (S + 1)/S times as large as these classical ones.", "The remaining notes are on the crystal's structure and ground state.", "r²SCAN+U can choose the wrong magnetic order, or give one to a crystal that really has none.", "A U can give moments to a compound with one d electron that really has none, as it does the metal SrVO₃, and VO₂, whose ions really pair."], "caution": "Some of these results are doubtful; see the notes after them.", "values": {"neel_temperature_K": 32, "mean_field_temperature_K": 153, "curie_weiss_temperature_K": -117, "model_keeps_the_order": true, "magnon_bandwidth_meV": 107, "fastest_magnon_speed_km_per_s": 55, "mean_spins_with_what_they_induce_μB": {"V": 0.82}, "chief_couplings": [{"pair": "V–V", "distance_Å": 3.75, "neighbours": 2, "spins": "opposed", "J_meV": -17.9}, {"pair": "V–V", "distance_Å": 5.18, "neighbours": 4, "spins": "half opposed", "J_meV": 0.31}, {"pair": "V–V", "distance_Å": 6.48, "neighbours": 2, "spins": "parallel", "J_meV": 0.7}, {"pair": "V–V", "distance_Å": 7.49, "neighbours": 2, "spins": "parallel", "J_meV": 1.2}, {"pair": "V–V", "distance_Å": 7.49, "neighbours": 4, "spins": "opposed", "J_meV": 0.0}]}, "structure": {"cell": {"a": 9.396, "b": 3.748, "c": 6.48, "beta": 131.94}, "sites": [["V", "2a", 0, 0, 0], ["Mo", "2a", 0.1272, 0, 0.675], ["O", "2a", 0.0494, 0, 0.3445], ["O", "2a", 0.2147, 0, 0.1134], ["O", "2a", 0.4149, 0, 0.9339], ["O", "2a", 0.6853, 0, 0.7521], ["O", "2a", 0.916, 0, 0.619]], "relaxed_in": "r²SCAN+U (U = 1 eV on V and 2.7 eV on Mo)", "starting_structure": "a calculated one from the Materials Project"}, "ground_state": {"method": "r²SCAN+U", "program": "dft", "energy_above_hull_meV_per_atom": 64, "magnetic_order": "antiferromagnetic"}, "notes_on_the_results": {"notes": ["In this calculation it is an insulator. The moment on Mo (0.11 μB) counts as induced, and not as a spin. Induced moments are by Hirshfeld's partitioning.", "All of one atom's couplings add up to: V +39.6 meV. In such a sum each counts as positive where it favours this order. The model fades them out between 7 and 14 Å, and each sum is of the faded ones, though the chief couplings are given whole. In the model, parallel spins lie 35 meV per spin above this order, with the structure held.", "In the model this order is stable against every small turn, so no spiral, canting or other order lies lower.", "In one direction its order has next to no stiffness, since its layers or chains are hardly coupled or since couplings cancel, and a lone layer or chain of such spins never quite orders. So the Monte Carlo's figure is only an estimate: the temperature at which the order spreads across the finite sample that was simulated, or across one of its layers. Whether and where the real crystal orders would depend on its anisotropy and on quantum fluctuations, which are left out.", "The magnons are from linear spin-wave theory without anisotropy. The long waves' speed in the slowest direction couldn't be settled.", "The response is on a k-mesh of 200 points, with a smearing of 0.05 eV.", "The remaining notes are on the crystal's structure and ground state.", "The crystal lies 64 meV per atom above another structure of this formula, one from our own calculations in space group P4/n.", "Another structure of this formula, one from the Materials Project in space group P4/n, lies 45 meV per atom below the crystal."]}, "run_times": {"this_property": ["r²SCAN single point (14 atoms, 120 k-points, spin-polarised, light settings): 14 s on 16 vCPUs (AMD EPYC).", "r²SCAN single point with exchange couplings (14 atoms, 200 k-points, spin-polarised): 3.0 min on 16 vCPUs (Intel Xeon).", "UppASD, classical Heisenberg Monte Carlo temperature scan with the model's ground state and spin waves (2 spins and 130 couplings per cell, supercells of some thousands of spins): 99 s on 2 vCPUs (AMD EPYC).", "UppASD, classical Heisenberg Monte Carlo temperature scan with the model's ground state and spin waves, repeated with runs 16 times as long (2 spins and 130 couplings per cell, supercells of some thousands of spins): 9.8 min on 4 vCPUs (AMD EPYC).", "Together these used 95 vCPU-minutes."]}}